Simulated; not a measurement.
{"formula": "Cu2NiS3", "space_group": "Imm2", "property": "magnetic ordering temperature, exchange couplings and magnons", "method": {"name": "r²SCAN linear response, with a classical Monte Carlo", "program": "The DFT code and UppASD 6.0.2"}, "notes": ["The spins are turned slightly, with all the electrons free to relax, and the energy is mapped on E = −Σ J e·e over pairs of unit vectors, so a positive J favours parallel spins.", "The model leaves out anisotropy, which can hold a collinear order against a small gain.", "The Curie–Weiss temperature is much rougher than an ordering temperature, and can have the wrong sign where couplings compete.", "A coupling's neighbours are the number of such pairs that an atom of its first site has, on average.", "An element's sites are numbered as they come in the structure.", "The remaining notes are on the crystal's structure and ground state.", "Without a U, r²SCAN can turn an insulating sulfide or selenide with moments into a metal, as r²SCAN did GaV₄S₈ in our tests, though most such metals had no gap in HSE06 either.", "r²SCAN can give a metal moments that are too large, or that the real one lacks, and can choose the wrong order."], "caution": "Some of these results are doubtful; see the notes after them.", "values": {"neel_temperature_K": null, "mean_field_temperature_K": null, "curie_weiss_temperature_K": 28, "model_keeps_the_order": false, "magnon_bandwidth_meV": null, "mean_spins_with_what_they_induce_μB": {"Ni": 1.36}, "chief_couplings": [{"pair": "Ni–Ni", "distance_Å": 3.63, "neighbours": 2, "spins": "opposed", "J_meV": -13.8}, {"pair": "Ni–Ni", "distance_Å": 5.19, "neighbours": 2, "spins": "parallel", "J_meV": 0.6}, {"pair": "Ni–Ni", "distance_Å": 6.26, "neighbours": 8, "spins": "half opposed", "J_meV": 4.6}, {"pair": "Ni–Ni", "distance_Å": 6.33, "neighbours": 4, "spins": "opposed", "J_meV": -1.6}, {"pair": "Ni–Ni", "distance_Å": 8.1, "neighbours": 8, "spins": "half opposed", "J_meV": -0.6}, {"pair": "Ni–Ni", "distance_Å": 8.92, "neighbours": 4, "spins": "parallel", "J_meV": 2.2}, {"pair": "Ni–Ni", "distance_Å": 10.81, "neighbours": 2, "spins": "opposed", "J_meV": 1.8}]}, "structure": {"cell": {"a": 3.628, "b": 10.806, "c": 5.186}, "sites": [["Cu", "4d", 0, 0.3322, 0], ["Ni", "2a", 0, 0, 0.0056], ["S", "2b", 0, 0.5, 0.7393], ["S", "4d", 0, 0.1614, 0.7553]], "relaxed_in": "r²SCAN", "starting_structure": "a calculated one from the Alexandria database"}, "ground_state": {"method": "r²SCAN", "program": "dft", "energy_above_hull_meV_per_atom": 22, "magnetic_order": "antiferromagnetic"}, "notes_on_the_results": {"notes": ["In this calculation it is a metal. The moment on S2 (0.10 μB) counts as induced, and not as a spin. Induced moments are by Hirshfeld's partitioning.", "All of one atom's couplings add up to: Ni +48.0 meV. In such a sum each counts as positive where it favours this order. The model fades them out between 12 and 24 Å, and each sum is of the faded ones, though the chief couplings are given whole. Pairs that the crystal's symmetry relates have different couplings in this order, which no Heisenberg model on a rigid lattice would give. One cause may be that the order strains the cell, so that the pairs' lengths differ from those listed by up to 0.02 Å. The couplings are therefore averaged for all but the magnons, and then add up to: Ni +45.2 meV. In the model, parallel spins lie 19 meV per spin above this order, with the structure held.", "Cooling periodic samples in UppASD finds nothing that counts as another order, but minimising the model's energy in our own scripts finds a coplanar state, such as a spiral, 0.04 meV per spin below this order. That gain is 0.2% of that state's energy. In that state the Ni–Ni pairs at 6.26 Å that are opposed in this order have a mean cosine of +0.09, and the Ni–Ni pairs at 6.26 Å that are parallel in this order have a mean cosine of +0.09.", "In a classical Monte Carlo (UppASD) a sample that wasn't shaped for the lower state orders at 84 K, against 175 K in mean field. Since that state isn't the collinear order that was calculated, neither of its temperatures is given as a value. Couplings from small turns may not hold so far from the calculated order, so they suggest only that turning some spins would lower it. In two directions or three the order has next to no stiffness against a slow twist, since its couplings are weak there, or cancel. The Monte Carlo's figure then rests on what little holds the order together, and on the shape of the sample that was simulated, so it isn't given as a value. Whether and where the real crystal orders would also depend on quantum fluctuations and on the anisotropy, which is left out.", "The response is on a k-mesh of 450 points, with a smearing of 0.1 eV.", "A metal's distant couplings converge slowly. In our test on 142 metals of up to 16 atoms, by the force theorem, a k-mesh 1.5 times as fine, with the couplings faded out by 36 Å, changed the mean-field temperature by a median 1%. It changed those stiffnesses and magnon speeds that we would give as values by a median 3%, and one in ten by over 14%, and it reversed the order's stability against small turns in 9 of the metals.", "The remaining notes are on the crystal's structure and ground state.", "In its magnetic order, a distortion strains the crystal by up to 0.3%, which is averaged out in the structure that is given."]}, "run_times": {"this_property": ["r²SCAN single point (12 atoms, 72 k-points, spin-polarised, light settings): 25 s on 4 vCPUs (Intel Xeon).", "r²SCAN single point with exchange couplings (12 atoms, 450 k-points, spin-polarised): 10 min on 16 vCPUs (Intel Xeon).", "UppASD, classical Heisenberg Monte Carlo temperature scan with the model's ground state and spin waves (2 spins and 552 couplings per cell, supercells of some thousands of spins): 6.7 min on 2 vCPUs (AMD EPYC).", "Together these used 2.9 vCPU-hours."]}}